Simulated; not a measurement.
{"formula": "RbZn2(HPO4)(PO4)", "space_group": "P-1", "property": "effective masses", "method": {"name": "r²SCAN without spin–orbit coupling or phonons, as the bare bands' conductivity masses, averaged over each edge's carriers at 300 K", "program": "The DFT code and BoltzTraP2 26.3.1", "known_error": "We have no test on bands as narrow as its holes', whose masses depend strongly on the functional, and whose real carriers often hop as small polarons, while in our tests the electrons' masses of 12 semiconductors were 8% off HSE06's."}, "notes": ["A carrier's mass is the harmonic mean over directions.", "The distance to the next band is the least at one k-point, among the states within 0.1 eV of the edge.", "Values are capped at 50 mₑ. A heavier mass is only rough, and the interpolation's noise can make it far too light.", "Coordinates of k are in the reciprocal axes of the conventional cell.", "The remaining notes are on the crystal's structure and ground state.", "The gap in r²SCAN is typically 20 to 30% too narrow, by our tests."], "structure": {"cell": {"a": 5.237, "b": 8.87, "c": 9.76, "alpha": 75.36, "beta": 77.3, "gamma": 73.74}, "sites": [["Rb", "2i", 0.2079, 0.2064, 0.3213], ["Zn", "2i", 0.1144, 0.1166, 0.7734], ["Zn", "2i", 0.3094, 0.3887, 0.8883], ["H", "2i", 0.44, 0.5797, 0.5963], ["P", "2i", 0.17, 0.7443, 0.9506], ["P", "2i", 0.3876, 0.7471, 0.3862], ["O", "2i", 0.0282, 0.2686, 0.9021], ["O", "2i", 0.0706, 0.9046, 0.8528], ["O", "2i", 0.0849, 0.7971, 0.3863], ["O", "2i", 0.1475, 0.6116, 0.8823], ["O", "2i", 0.4285, 0.6951, 0.5493], ["O", "2i", 0.4557, 0.7265, 0.9757], ["O", "2i", 0.4732, 0.3983, 0.6844], ["O", "2i", 0.4834, 0.1119, 0.6801]], "relaxed_in": "r²SCAN", "starting_structure": "a measured one from the Crystallography Open Database"}, "values": {"electron_mass_mₑ": 0.53, "electron_masses_by_direction_mₑ": {"at 9° from b": 0.49, "at 9° from a": 0.54, "at 7° from the normal to the ab plane": 0.57}, "electron_density_of_states_mass_mₑ": 0.53, "effective_density_of_conduction_states_at_300_K_per_cm3": 9.6e+18, "conduction_bottom_at": "Γ", "distance_to_the_next_conduction_band_eV": 1.6, "hole_mass_mₑ": 9.8, "hole_masses_by_direction_mₑ": {"at 3° from b": 3.9, "at 10° from the normal to the bc plane": 20, "normal to the ab plane": "over 50"}, "hole_density_of_states_mass_mₑ": 12, "effective_density_of_valence_states_at_300_K_per_cm3": 9.9e+20, "valence_top_at": "near k = (0.33, 0, −0.33)", "distance_to_the_next_valence_band_eV": 0.04}, "ground_state": {"method": "r²SCAN", "program": "dft", "energy_above_hull_meV_per_atom": 0, "magnetic_order": "none"}, "notes_on_the_results": {"notes": ["Holes, whose edge lies at a point near k = (0.33, 0, −0.33): 3.93 mₑ at 3° from b, 20.0 at 10° from the normal to the bc plane and 500 normal to the ab plane, with a harmonic mean of 9.78. Their density-of-states mass, with all bands and valleys, is 11.6 mₑ. At the edge's own wavevector, the next band lies 0.14 eV lower. Among the states within 0.1 eV of the edge, that vertical distance falls to about 0.04 eV."]}, "run_times": {"this_property": ["r²SCAN single point with band energies, 6 runs (28 atoms, 24 k-points): from 6 s (bands at 1 k-point) to 66 s (bands at 320 k-points) on 16 vCPUs, summing to 2.7 min.", "BoltzTraP2, band interpolation and Boltzmann transport (28 atoms, 9 bands, 598 irreducible k-points): 6 s on 4 vCPUs (AMD EPYC).", "Together these used 44 vCPU-minutes."]}}